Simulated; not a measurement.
{"formula": "Na2MnS3", "space_group": "C2/m", "property": "magnetocrystalline anisotropy and orbital moments", "method": {"name": "r²SCAN with spin–orbit coupling, in the projected form, by second variation", "program": "dft", "known_error": "On insulators with first-row d³ or high-spin d⁵ ions in our tests, it missed the measured anisotropy by up to 0.35 meV per magnetic atom. On eight of those in the DFT code, second variation missed by up to 0.13 meV, which was half of that crystal's measured value, and gave the wrong sign for one with a tiny anisotropy. r²SCAN has no unique form for spins that can tilt. On 60 random magnets with small cells, in the DFT code but with older PAW data and coarser k-meshes, the spin–orbit part in its multicollinear form, which we trust less, differed from the projected form's by a median of 21%, and had the other sign for 6. In the projected form, second variation came within 10% of self-consistent runs for 56 of the 58 of those that had both."}, "notes": ["These values belong to the calculated collinear order, which may well not be the real one, and another order would have others.", "The anisotropy is for 0 K, and includes the dipolar energy. We haven't tested the orbital moments against measurements.", "The remaining notes are on the crystal's structure and ground state.", "r²SCAN can choose the wrong magnetic order, or give one to a crystal that really has none."], "caution": "The crystal's structure or ground state is in some doubt; see the notes after the results.", "values": {"anisotropy_constant_MJ_per_m3": 0.015, "anisotropy_energy_meV_per_magnetic_atom": 0.011, "easy_axis": "[0.35 0 1]", "hard_axis": "a", "direction_is_clear_of_the_known_error": false, "orbital_moments_μB": {"spins along [0.35 0 1]": {"Mn": 0.002}, "spins along b": {"Mn": 0.001}}}, "structure": {"cell": {"a": 6.344, "b": 11.012, "c": 6.825, "beta": 108.73}, "sites": [["Na", "2a", 0, 0, 0], ["Na", "2d", 0, 0.5, 0.5], ["Na", "4g", 0, 0.3462, 0], ["Mn", "4h", 0, 0.1678, 0.5], ["S", "4i", 0.1923, 0, 0.7037], ["S", "8j", 0.2406, 0.1899, 0.2967]], "relaxed_in": "r²SCAN", "starting_structure": "a calculated one from the Alexandria database"}, "ground_state": {"method": "r²SCAN", "program": "dft", "energy_above_hull_meV_per_atom": 12, "magnetic_order": "antiferromagnetic"}, "notes_on_the_results": {"notes": ["In the calculated order, spins are opposed in all of the Mn–Mn pairs at 3.65 Å and in all at 3.70 Å. The real crystal's pattern can be another.", "Spin–orbit coupling is added to the collinear state by second variation. In r²SCAN the spin moments within atomic spheres are Mn ±3.05 μB. Without spin–orbit coupling, and on a rough k-mesh, the gap is about 1.1 eV.", "The easiest direction comes out as [0.35 0 1]. Spins along b cost 0.0107 meV per magnetic atom more, and along a, the hardest, 0.0253. The barrier between the first two is K = 0.0152 MJ/m³, to within about 0.0159 from the k-points and their smearing. K is too near its error, so which direction is easier isn't settled.", "In meV per magnetic atom, the energy along b less that along [0.35 0 1] is made of −0.0093 from spin–orbit coupling in second variation and +0.0200 from the dipolar fields between the atoms (without a sample's shape). Half the change in each element's spin–orbit energy is Na −0.0002, Mn −0.0142, S +0.0057. That splits what two elements cause together equally between them, and would add up to the first part if second order were exact.", "Orbital moments are means over a site's atoms, projected on orthogonalised (Löwdin) atomic orbitals, in second variation, and positive where parallel to the atom's spin.", "The dipolar part is summed over the spin density of the run without spin–orbit coupling. It leaves out each atom's field on itself, taking an atom to be all the points that lie nearest to it. With touching spheres as the atoms, it would be +0.0211 meV per magnetic atom, in place of +0.0200.", "In its projected form, r²SCAN sees the spin density only along the direction that is being tested, so a tilt of the spins away from that direction has no exchange field.", "The finest k-mesh has 360 points, with a smearing of 0.05 eV. The directions are compared by their free energies at that smearing. The PAW data and the cutoff, of 528 eV, are the defaults of the DFT code.", "The remaining notes are on the crystal's structure and ground state.", "Without a U, the gap in r²SCAN of a compound with moments on an open d shell can be several times too narrow."]}, "run_times": {"this_property": ["r²SCAN single point (12 atoms, 45 k-points, spin-polarised): 15 s on 4 vCPUs (Intel Xeon).", "NumPy and SciPy, dipolar sum over the spin density: 8 s on 4 vCPUs (Intel Xeon).", "r²SCAN single point with force-theorem magnetic anisotropy, continued from the converged state (12 atoms, 45 k-points, 360-point k-mesh for the non-self-consistent bands, spin-polarised): 1.8 min on 4 vCPUs (Intel Xeon).", "Together these used 8.6 vCPU-minutes."]}}